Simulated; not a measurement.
{"formula": "La6RhIr", "space_group": "P-31c", "property": "Mössbauer parameters", "of": {"nucleus": "193Ir"}, "method": {"name": "r²SCAN", "program": "dft", "known_error": "These runs use's own PAW data, which differ from the ground state's."}, "notes": ["Spin–orbit coupling is left out, which can move the gradients at and beside Ir. In our tests it moved some heavy elements' by next to nothing, and Bi's in Bi₂Se₃ by over half."], "structure": {"cell": {"a": 6.968, "c": 13.486}, "sites": [["La", "12i", -0.0004, 0.3348, 0.6247], ["Rh", "2b", 0, 0, 0], ["Ir", "2c", "1/3", "2/3", 0.25]], "relaxed_in": "r²SCAN", "starting_structure": "a calculated one from the Alexandria database"}, "values": {"sites": {"Ir": {"isomer_shift_mm_per_s": 3.93, "quadrupole_splitting_mm_per_s": 0.08, "Vzz_1e21_V_per_m2": 0.54, "asymmetry": 0, "Vzz_axis": "along c"}}}, "ground_state": {"method": "r²SCAN", "program": "dft", "energy_above_hull_meV_per_atom": 61, "magnetic_order": null}, "notes_on_the_results": {"notes": ["The parameters are for atoms at rest. Velocities are for the γ ray of 73 keV. The splitting has the sign of eQVzz, for the ground level's tabulated quadrupole moment Q of +751 mb (Stone, IAEA, INDC(NDS)-0833, 2021).", "At Ir, a coarser mesh of k-points changes the quadrupole splitting by 0.02 mm/s.", "By Löwdin's projections in the DFT code, Ir's d orbitals hold 8.04 electrons, and dxy + dx²−y² − (dxz + dyz)/2 − dz² is 0.00, with z along the axis of Vzz. These counts move charge from anions to cations, so they compare only between sites with like neighbours, and to about 0.03 electron. A positive imbalance makes Vzz more positive, but uneven p orbitals, which aren't counted, often outweigh it.", "The isomer shift is against Ir metal, from the density at the nucleus by a straight line that is fitted to the measured shifts of 7 sites. So few sites make the known error itself unsure, and five of them are complex ions, which we calculated in salts of our own choice."]}, "run_times": {"this_property": ["r²SCAN single point with electric field gradients (16 atoms, 405 k-points): 1.8 min on 4 vCPUs (Intel Xeon).", "r²SCAN single point with electric field gradients on a coarser k-mesh as a check (16 atoms, 196 k-points): 69 s on 4 vCPUs (Intel Xeon).", "r²SCAN single point (16 atoms, 196 k-points): 27 s on 16 vCPUs (Intel Xeon).", "Together these used 19 vCPU-minutes."]}}